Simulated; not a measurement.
{"formula": "GaNbO4", "space_group": "P2/c", "property": "large polarons", "method": {"name": "r²SCAN, by Fröhlich's model and Feynman's solution of it, from the band masses, the Born charges and the vibrations at Γ", "program": "dft", "known_error": "In our tests on six simple semiconductors and halides, the electrons' coupling lay within 20% of the value that follows from measurements in five (listed by Devreese, arXiv:cond-mat/0004497) and was half of it in CuCl (whose measured phonon we took from memory), and holes, edges of d or f bands and compounds of Pb, Bi or Po weren't tested."}, "notes": ["Masses are in electron masses, at the polar phonons' energy from each band edge, and α is the Fröhlich coupling. The model leaves out short-range forces, which can trap a carrier whatever its α.", "Here k is in the reciprocal vectors of the cell that is given.", "The remaining notes are on the crystal's structure and ground state.", "In a wide-gap oxide of Ti, V, Nb, Ta, Mo or W, the gap in r²SCAN is typically 0 to 15% below the measured edge of absorption, by our tests."], "values": {"electron_frohlich_coupling": 2.41, "electron_polaron_binding_meV": 205, "electron_polaron_mass_m_e": 2.2, "hole_frohlich_coupling": null, "hole_polaron_binding_meV": null, "hole_polaron_mass_m_e": null, "mean_longitudinal_polar_phonon_meV": 82}, "structure": {"cell": {"a": 4.612, "b": 5.575, "c": 4.95, "beta": 90.89}, "sites": [["Ga", "2e", 0, 0.1657, 0.25], ["Nb", "2f", 0.5, 0.6849, 0.25], ["O", "4g", 0.2287, 0.1135, 0.9224], ["O", "4g", 0.2717, 0.3862, 0.4205]], "relaxed_in": "r²SCAN", "starting_structure": "a calculated one from the Alexandria database"}, "ground_state": {"method": "r²SCAN", "program": "dft", "energy_above_hull_meV_per_atom": 0, "magnetic_order": "none"}, "notes_on_the_results": {"notes": ["ε∞ is 5.02 and ε₀ is 24.9, and 1/ε∞ − 1/ε₀, as a mean over directions, is 0.159. The longitudinal polar modes that screen most lie between 46 and 102 meV.", "Electrons, at a point near k = (0.06, 0, −0.44): the conductivity mass is 1.3, and α uses ⟨√m⟩² = 1.4. Summed over the polar modes, α is 2.41, and with a mean phonon of 82 meV the length √(ħ/2mω) is 5.8 Å. That is only a few atomic spacings, so the model's values are rough, and the carrier may well trap itself and hop. The polaron is bound by 205 meV, and its mass is 2.2. By direction and band, the masses run from about 0.68 to 2.3 or more, so one mass stands for them only roughly. Another valley at the zone-boundary point k = (0, 0.5, 0), 0.09 eV further from the gap, is left out.", "Holes, at a point near k = (0.38, 0, −0.08): the conductivity mass is 3.4, and α uses ⟨√m⟩² = 3.0. Summed over the polar modes, α is 3.59, and with a mean phonon of 82 meV the length √(ħ/2mω) is 3.9 Å. The polaron is bound by 311 meV, and its mass is 7.9. By direction and band, the masses run from about 2.3 to 8.5 or more, so one mass stands for them only roughly. So heavy a carrier, with so short a length, may really be a small polaron, which this model doesn't describe. The band is no ellipsoid, and by a rough estimate its warping could change the polaron's mass by over a fifth. None of these numbers for the holes counts as a value, since in r²SCAN another valley at a point near k = (0.29, 0, 0.18), or a flat stretch of the band, lies within 0.05 eV of their edge, and the model leaves that out.", "Each band within 0.12 eV of an edge is calculated out to 0.4 Å⁻¹ from it, and interpolated smoothly between the calculated directions. The conductivity mass is from the carriers' mean squared speed in those bands, by Boltzmann's weights. Their kT is set to two fifths of the phonons' energy, so that a parabolic band's current would be carried at that energy.", "For the coupling and the range of masses, a band is taken as a parabola in each direction, which understates α and the polaron's mass where it flattens further out. Where it doesn't reach the phonons' energy, the parabola is fitted where it comes nearest to that, and is rough. In the coupling, a split-off band counts by its Boltzmann factor at 300 K, or is left out if it's over 0.04 eV away and flat in some direction. A polaron's mass is the conductivity mass times the factor that Feynman's whole solution gives for the ellipsoid that best fits its band."]}, "run_times": {"this_property": ["r²SCAN DFPT Γ-point phonons, permittivity and Born charges with their ground state (12 atoms, 72 k-points, further k-points of its own for the field's response): 17 s on 16 vCPUs (AMD EPYC).", "r²SCAN single point with band energies, 2 runs (12 atoms, 72 k-points, bands at 197 k-points): 8 to 9 s each on 16 vCPUs (AMD EPYC).", "r²SCAN single point with band energies, 8 runs (12 atoms, 72 k-points): from 7 s (bands at 1 k-point) to 13 s (bands at 22 k-points) on 4 vCPUs (AMD EPYC), summing to 70 s.", "Together these used 14 vCPU-minutes."]}}